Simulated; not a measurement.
{"material": "amorphous Hf₅₀Lu₂₈La₂₂ oxide", "nominal_atomic_percent": {"Hf": 18.18, "La": 8.0, "Lu": 10.18, "O": 63.64}, "how_its_cells_were_made": "The learned potential PET-MAD-S 1.6 cooled 6 melts of about 99 atoms (starting temperature 4400 to 4500 K) at 97 to 99 K/ps, with its pressure corrected to DFT's, to 45% of their starting temperature, and then to 300 K in a few ps. VASP, in r²SCAN+rVV10 without spin, then relaxed each glass's atoms and volume at 0 K. Springs kept the hot anions from pairing. So fast a quench leaves more disorder than a real glass has, and the composition may really crystallise or unmix.", "cell": "Number 6 of 6. One cell's values scatter about the glass's.", "atoms_in_the_cell": {"Hf": 18, "La": 8, "Lu": 10, "O": 63}, "structure": {"method": "A learned potential's quench, last relaxed in r²SCAN+rVV10 by our DFT code.", "cubic_cell_side_angstrom": 11.174, "positions_angstrom": {"Hf": [[6.95, 5.24, 0.11], [9.19, 2.14, 0.99], [5.44, 1.39, 5.98], [10.97, 7.8, 7.59], [7.41, 10.44, 7.11], [2.19, 5.49, 5.07], [3.47, 9.81, 6.79], [10.69, 9.39, 1.63], [0.5, 2.84, 3.94], [5.15, 10.27, 3.85], [7.61, 7.88, 1.86], [4.97, 6.93, 5.98], [6.19, 1.61, 1.12], [1.94, 11.02, 3.98], [11.16, 10.71, 6.55], [4.15, 9.95, 0.93], [0.68, 3.8, 10.26], [7.78, 7.34, 8.04]], "La": [[9.03, 0.32, 3.93], [6.09, 4.17, 7.45], [7.41, 4.38, 3.79], [4.85, 0.66, 9.26], [9.13, 2.04, 8.57], [10.17, 4.54, 6.31], [8.03, 10.24, 10.54], [1.93, 2.33, 7.52]], "Lu": [[4.73, 6.92, 2.34], [9.78, 6.87, 10.55], [2.57, 1.91, 0.99], [8.91, 7.7, 4.93], [5.04, 7.81, 9.63], [10.6, 5.49, 2.25], [1.64, 7.33, 0.13], [1.28, 10.87, 9.74], [3.93, 4.43, 10.75], [2.47, 6.11, 8.22]], "O": [[0.7, 1.05, 5.29], [5.87, 10.97, 0.17], [10.44, 8.83, 5.9], [0.64, 9.25, 11.12], [9.32, 6.63, 6.87], [8.07, 6.02, 9.65], [8.63, 6.11, 1.21], [7.75, 1.48, 2.47], [6.84, 9.02, 8.82], [0.23, 7.51, 1.91], [8.67, 10.92, 8.6], [3.44, 8.04, 1.08], [9.39, 5.74, 4.11], [3.65, 7.95, 7.54], [7.71, 1.48, 10.79], [9.11, 8.58, 0.55], [5.28, 10.6, 7.25], [9.96, 3.06, 10.59], [10.51, 3.17, 2.19], [0.73, 9.48, 8.06], [2.82, 0.04, 8.19], [7.43, 3.58, 1.21], [9.81, 0.17, 1.06], [5.0, 0.61, 2.41], [6.05, 3.0, 5.09], [3.4, 6.48, 10.1], [0.19, 10.41, 3.22], [0.69, 6.87, 9.21], [4.68, 8.82, 5.23], [9.18, 11.16, 6.14], [5.15, 5.21, 1.2], [5.9, 4.36, 9.83], [8.31, 3.8, 7.3], [6.78, 6.66, 3.14], [1.79, 9.9, 5.67], [3.77, 6.41, 4.2], [6.68, 11.1, 4.97], [1.87, 1.67, 2.99], [1.04, 6.41, 6.41], [6.86, 1.33, 7.49], [9.83, 2.76, 4.71], [0.1, 5.51, 0.13], [0.08, 0.82, 8.1], [0.0, 3.68, 8.27], [4.53, 2.32, 0.12], [8.85, 8.99, 3.12], [3.28, 9.96, 2.94], [2.15, 3.95, 0.61], [5.82, 9.04, 2.34], [5.85, 6.61, 7.93], [3.69, 5.36, 6.53], [7.48, 8.53, 6.3], [6.52, 5.76, 5.59], [9.46, 8.22, 8.89], [3.86, 0.29, 5.13], [2.47, 4.14, 9.07], [6.36, 7.39, 0.26], [4.15, 9.6, 10.06], [2.69, 11.11, 0.33], [1.32, 1.84, 10.35], [1.52, 3.64, 5.6], [4.36, 2.31, 7.42], [1.04, 4.86, 3.52]]}}, "density": {"method": "The volume that VASP's r²SCAN+rVV10 gave after the learned potential's quench.", "known_error": "It was 4% from the measured density (root mean square) in 45 oxide glasses and dense films.", "g_per_cm3": 8.43}, "thermal_conductivity": {"method": "Calculated by the harmonic theory of Allen and Feldman, in r²SCAN+rVV10 without spin, by our plane-wave PAW DFT code. That relaxed the cell's atoms again at its volume, to 0.003 eV/Å, and found its force constants by perturbation theory, at 500 eV and Γ. They were interpolated to 4×4×4 wavevectors, with the long-ranged forces of the Born charges. A mode's diffusivity sums its couplings to the others by the heat flux, and we gave that sum's delta function a Gaussian's standard deviation of 1 meV, which is four spacings of the lower half of the modes. The modes have Bose–Einstein statistics, and the structure is frozen at every temperature. Anharmonicity, the long free paths of sound waves, any electrons' heat and a film's interfaces are left out.", "known_error": "It usually reads low, and it failed its check on films. For about 55 bulk oxide glasses at room temperature, it gave a median 0.8 of the measured value, and 0.65 to 1.1 for eight in ten. About a quarter of those were measured as diffusivities, which we multiplied by our own heat capacities. For 19 oxide and nitride films the median was 0.8 too, but that range was 0.5 to 1.6, and it predicted the changes between one laboratory's films no better than assuming none. In–Zn and In–Ga–Zn oxides read 0.45 to 0.75, and no oxide of Hf or Zr could be checked. Other temperatures are nearly unchecked, and the cold values can be much lower still, as Si₃N₄'s was at 100 K.", "at_300_k_w_per_m_k": 0.736, "along_x_y_and_z_at_300_k_w_per_m_k": [0.692, 0.769, 0.749], "by_temperature_w_per_m_k": {"100 K": 0.388, "150 K": 0.521, "200 K": 0.619, "250 K": 0.688, "300 K": 0.736, "400 K": 0.795, "500 K": 0.828, "600 K": 0.847}}, "dielectric_response": {"method": "Perturbation theory in r²SCAN+rVV10 by our DFT code, on a shifted 2×2×2 mesh, with the ions' part from the harmonic modes at Γ. One soft mode can dominate that part in a cell.", "known_error": "These weren't themselves checked against measurements. In 356 oxide cells both constants were a median 2% above those of a method in VASP, whose static constant erred by about 25% against measured oxides. That one was 1.6 to 1.8 times too high for five of nine films with much La or Zr, and only 0.4 to 0.6 of the four highest measured constants, those of Nb₂O₅, SrTa₂O₆, LaLuO₃ and a bismuth borate.", "electronic_dielectric_constant": 4.12, "static_dielectric_constant": 19.8, "mean_born_charges_e": {"Hf": 4.81, "La": 4.17, "Lu": 3.68, "O": -2.49}}, "run_times": ["r²SCAN+rVV10 relaxation, perturbation theory with a field and Allen–Feldman sums in our DFT code (99 atoms): 1,083 s on 16 vCPUs (AMD EPYC)."]}